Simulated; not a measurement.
{"formula": "BeAl2O4", "space_group": "Pnma", "property": "the elastic constants, and the bulk, shear and Young's moduli", "method": {"name": "small strains, starting from the crystal as relaxed in r²SCAN+D4", "program": "our DFT code", "run_in": "r²SCAN+D4", "as_run": ["Our DFT code strained the relaxed crystal, in r²SCAN+D4."], "in_general": "The cell is strained slightly along each independent direction, its atoms are relaxed, and the elastic constants are read from the stresses, in the ground state's own method and magnetic order. The moduli are Hill's means for a dense polycrystal at 0 K. They say how a perfect crystal gives at first, and nothing of when it yields or breaks. Our DFT code, VASP or ABINIT gives the forces and stresses, and our own scripts fit the constants to them. Outside our DFT code they also relax the atoms, and they correct VASP's stress for its cutoff."}, "notes": ["Our DFT code strained the relaxed crystal, in r²SCAN+D4."], "values": {"bulk_modulus_in_GPa": 239, "shear_modulus_in_GPa": 166, "Young's_modulus_in_GPa": 405}, "structure": {"cell": {"a": 9.378, "b": 5.459, "c": 4.412}, "sites": [["Be", "4c", 0.0926, 0.25, 0.4327], ["Al", "4a", 0, 0, 0], ["Al", "4c", 0.2725, 0.25, 0.9948], ["O", "4c", 0.0902, 0.25, 0.7864], ["O", "4c", 0.4332, 0.25, 0.2409], ["O", "8d", 0.1634, 0.0156, 0.2567]], "relaxed_in": "r²SCAN+D4", "starting_structure": "a measured one from the Crystallography Open Database"}, "notes_on_the_results": {"notes": ["Elastic constants in GPa (atoms relaxed under strains of about 1%, x along a and y in the plane of a and b): C₁₁ = 452, C₁₂ = 127, C₁₃ = 111, C₂₂ = 479, C₂₃ = 105, C₃₃ = 540, C₄₄ = 152, C₅₅ = 159, C₆₆ = 152.", "A polycrystal, by Hill's mean: bulk modulus 239 GPa, shear modulus 166 GPa, Young's modulus 405 GPa, Poisson's ratio 0.22.", "A scan of these strained cells with the program dftd4 found no sharp step in D4."]}, "run_times": {"this_calculation": ["Our DFT code, r²SCAN+D4 relaxation in a fixed cell for the elastic constants, 7 runs (28 atoms, 80 k-points): from 14 s (3 steps) to 45 s (6 steps) on 16 vCPUs, summing to 3.4 min.", "dftd4, D4 dispersion coefficients under strain (28 atoms): 3 s on 4 vCPUs (AMD EPYC).", "Together these used 54 vCPU-minutes."]}}